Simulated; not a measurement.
{"formula": "VPd4Ag", "space_group": "Pmmm", "property": "magnetocrystalline anisotropy and orbital moments", "method": {"name": "r²SCAN with spin–orbit coupling, in the projected form, by second variation, summed by tetrahedra", "program": "dft", "known_error": "On 20 ferromagnetic metals in our tests, given their measured structures and orders, it had the measured easy direction for 16 and the anisotropy constant within a factor of two for 10, but another order can reverse its sign. r²SCAN has no unique form for spins that can tilt. On 60 random magnets with small cells, in the DFT code but with smearing, older PAW data and coarser k-meshes, the spin–orbit part in its multicollinear form, which we trust less, differed from the projected form's by a median of 21%, and had the other sign for 6. In the projected form, second variation came within 10% of self-consistent runs for 56 of the 58 of those that had both."}, "notes": ["The anisotropy is for 0 K, and includes the dipolar energy. We haven't tested the orbital moments against measurements.", "An element's sites are numbered as they come in the structure.", "The remaining notes are on the crystal's structure and ground state.", "r²SCAN can give a metal moments that are too large, or that the real one lacks, and can choose the wrong order."], "caution": "Some of these results are doubtful; see the notes after them.", "structure": {"cell": {"a": 2.774, "b": 3.916, "c": 8.306}, "sites": [["V", "1a", 0, 0, 0], ["Pd", "2q", 0, 0, 0.3224], ["Pd", "2t", 0.5, 0.5, 0.1589], ["Ag", "1h", 0.5, 0.5, 0.5]], "relaxed_in": "r²SCAN", "starting_structure": "a calculated one from the Alexandria database"}, "values": {"anisotropy_constant_MJ_per_m3": 0.024, "anisotropy_energy_meV_per_magnetic_atom": 0.014, "easy_axis": "c", "hard_axis": "b", "direction_is_clear_of_the_k_point_error": false, "orbital_moments_μB": {"spins along c": {"V": 0.003, "Pd1": 0.003}, "spins along a": {"V": 0.03, "Pd1": 0.015}}}, "ground_state": {"method": "r²SCAN", "program": "dft", "energy_above_hull_meV_per_atom": 31, "magnetic_order": "antiferromagnetic"}, "notes_on_the_results": {"notes": ["In the calculated order, spins are opposed in all of the V–V pairs at 2.77 Å and in all at 3.92 Å. The real crystal's pattern can be another.", "Spin–orbit coupling is added to the collinear state by second variation. In r²SCAN the spin moments within atomic spheres are V ±1.55, Pd1 ±0.06 μB.", "The easiest direction comes out as c. Spins along a cost 0.0135 meV per magnetic atom more, and along b, the hardest, 0.0730. The barrier between the first two is K = 0.0240 MJ/m³, to within about 0.0172 from the k-points and how they are summed. K is too near its error, so which direction is easier isn't settled.", "In meV per magnetic atom, the energy along a less that along c is made of −0.0110 from spin–orbit coupling in second variation with smearing, +0.0065 from removing the smearing and +0.0180 from the dipolar fields between the atoms (without a sample's shape). Half the change in each element's spin–orbit energy is V +0.0527, Pd −0.1085, Ag +0.0444. That splits what two elements cause together equally between them, and would add up to the first part if second order were exact. The shares leave out what removing the smearing adds, so they are at best a rough guide to which element causes the anisotropy.", "Orbital moments are means over a site's atoms, projected on orthogonalised (Löwdin) atomic orbitals, in second variation, and positive where parallel to the atom's spin.", "The elements' parts nearly cancel, so second variation may be far off a self-consistent result.", "The dipolar part is summed over the spin density of the run without spin–orbit coupling. It leaves out each atom's field on itself, taking an atom to be all the points that lie nearest to it. With touching spheres as the atoms, it would be +0.0183 meV per magnetic atom, in place of +0.0180.", "In its projected form, r²SCAN sees the spin density only along the direction that is being tested, so a tilt of the spins away from that direction has no exchange field.", "The finest k-mesh has 2,048 points. The directions' energies are summed on it by tetrahedra, which have no smearing but converge more slowly with the k-mesh. The density, the spin and orbital moments and the elements' shares have a Gaussian smearing of 0.1 eV. The PAW data and the cutoff, of 462 eV, are the defaults of the DFT code."]}, "run_times": {"this_property": ["r²SCAN single point (12 atoms, 256 k-points, spin-polarised): 50 s on 8 vCPUs (Intel Xeon).", "NumPy and SciPy, dipolar sum over the spin density: 9 s on 8 vCPUs (Intel Xeon).", "r²SCAN single point with force-theorem magnetic anisotropy, continued from the converged state (12 atoms, 256 k-points, 2,048-point k-mesh for the non-self-consistent bands, spin-polarised): 6.5 min on 8 vCPUs (Intel Xeon).", "Together these used 60 vCPU-minutes."]}}